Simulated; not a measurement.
{"formula": "Ca2Mn2Zn15", "space_group": "R-3m", "property": "magnetic ground state among collinear orders", "method": {"name": "r²SCAN", "program": "dft", "known_error": "On metals of V to Ni other than oxides and halides in our tests, it told rightly whether a magnet has a net moment or is an antiferromagnet in 82 of 96, made strong magnets' net moments 14% too large on average, and gave moments to 13 of 22 that have no magnetic order. Its competing phases and elements may have used any of our builds. Put on one zero, their energies agreed within 0.13 meV per atom in nine of ten, but about one magnetic run in fifty ended in another state."}, "notes": ["The moments are spins alone, and a site's is that within a sphere whose radius is about 0.4 of its atom's shortest bond.", "A label such as Zn1 counts that element's sites, in the structure's order.", "Plain r²SCAN's moments in the antiferromagnetic metals that we tested were about right where the measured ones are large, but 1 to 2 μB too high where those are about 2 μB or less. Plain r²SCAN also gives moments, small or large, to many metals that have no magnetic order."], "caution": "Some of these results are doubtful; see the notes after them.", "structure": {"cell": {"a": 8.977, "c": 12.989}, "sites": [["Ca", "6c", 0, 0, 0.3423], ["Mn", "6c", 0, 0, 0.0977], ["Zn", "9d", 0.5, 0, 0.5], ["Zn", "18f", 0.2911, 0, 0], ["Zn", "18h", 0.1654, 0.8346, 0.4853]], "relaxed_in": "r²SCAN", "starting_structure": "a calculated one from the Alexandria database"}, "values": {"magnetic_order": "antiferromagnetic", "kind_of_order_is_decided_in_this_method": true, "net_moment_μB_per_formula_unit": 0.0, "site_moments_μB": {"Mn": [3.81, -3.81], "Zn1": [0.03, -0.03, 0.0]}, "list_of_orders": [{"order": "the ground state's order (spins opposed in all of the Mn–Mn pairs at 2.66 Å and 2/3 at 5.45 Å)", "energy_meV_per_magnetic_atom": -60}, {"order": "spins opposed in all of the Mn–Mn pairs at 2.66 Å and none at 5.45 Å", "energy_meV_per_magnetic_atom": -48}, {"order": "spins opposed in all of the Mn–Mn pairs at 2.66 Å and all at 5.45 Å", "energy_meV_per_magnetic_atom": -43}, {"order": "spins opposed in all of the Mn–Mn pairs at 2.66 Å and 1/3 at 5.45 Å", "energy_meV_per_magnetic_atom": -37}, {"order": "parallel spins", "energy_meV_per_magnetic_atom": 0}]}, "ground_state": {"method": "r²SCAN", "program": "dft", "energy_above_hull_meV_per_atom": 19}, "notes_on_the_results": {"notes": ["By their coarse meshes of k-points, the list's energies can be several meV off.", "Spins are opposed in all of the Mn–Mn pairs at 2.54 Å. The spins form (101) layers 1.3 to 5.4 Å apart, two up and two down.", "This is the lowest state found from eight collinear starts. The list's distances and energies, per Mn, are from rougher runs with fewer k-points, on the structure relaxed from parallel spins. With the two compared states relaxed and with the full k-points, this state lies 77 meV per Mn below parallel spins. The list leaves out further states, from −1.6 up.", "In its magnetic order, a distortion shifts atoms by up to 0.01 Å, which is averaged out in the structure that is given."]}}